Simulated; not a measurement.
{"formula": "Li2CdSn", "space_group": "Fm-3m", "property": "optical response and colour of a metal", "method": {"name": "r²SCAN", "program": "dft", "known_error": "In our tests on 21 metals, its reflectance near 633 nm missed the measured one by 4 percentage points in the median, but by 19 to 28 in copper, TiN and AuAl₂, and in an earlier test by 38 in VN."}, "notes": ["The spectrum is that of independent particles, without local fields or spin–orbit coupling. The free electrons' damping isn't calculated, but taken as 0.1 eV. The transitions between bands are smeared by 0.1 eV, and their lifetimes, which would smooth peaks and dips, are left out.", "A reflectance is a flat surface's at normal incidence, and the colour is that of its mirror reflection in daylight. They and ε are means over polarisations. The film is free-standing and has that mean ε, and the sunlight is AM1.5G. The sphere is far smaller than the wavelength, and a value for a range is a mean over photon energy.", "The lowest plasmon is taken as the first energy at which ε₁ rises through zero with an ε₂ under 2, or under 5 if that zero is sharp. The strongest peak of energy loss can lie far higher. Over 8 eV ε₁ often grazes zero, so the plasmon can be many eV wide, and another zero could have counted. Its energy hasn't been tested against measurement.", "The remaining notes are on the crystal's structure and ground state.", "A real form can lie above another if it is made at high pressure or temperature. DFT can also misrank two forms, as r²SCAN puts rutile above anatase, and hcp Co above bcc."], "structure": {"cell": {"a": 6.677}, "sites": [["Li", "8c", 0.25, 0.25, 0.25], ["Cd", "4a", 0, 0, 0], ["Sn", "4b", 0.5, 0.5, 0.5]], "relaxed_in": "r²SCAN", "starting_structure": "a calculated one from the Materials Project"}, "values": {"unscreened_plasma_energy_of_free_electrons_eV": 6.54, "lowest_plasmon_eV": 11.04, "interband_onset_eV": null, "reflectance_percent": {"450 nm": 77, "550 nm": 77, "633 nm": 74, "650 nm": 72}, "permittivity_at_633_nm": {"ε1": -20, "ε2": 56}, "interband_ε2": {"0.5 eV": 39, "0.75 eV": 11, "1 eV": 4.9, "1.25 eV": 16, "1.5 eV": 15, "2 eV": 48, "3 eV": 7.7, "5 eV": 3.0}, "plasmonic_quality_−ε1/ε2_at_633_nm": 0.35, "colour_CIELAB": {"L*": 90, "a*": -1, "b*": 0, "C*": 1}, "sunlight_absorbed_by_an_opaque_piece_percent": 30, "daylight_through_a_10_nm_film_percent": 12, "absorption_of_a_small_sphere_in_water_um2_per_um3": {"400 to 700 nm": 8.9, "700 to 1350 nm": 5.6}, "mean_interband_ε2_from_800_to_2500_nm": 15}, "ground_state": {"method": "r²SCAN", "program": "dft", "energy_above_hull_meV_per_atom": 39, "magnetic_order": "none"}, "notes_on_the_results": {"notes": ["The mean ε₁ first rises through zero at 1.38 eV, but with an ε₂ of 18 that is too damped to count as a plasmon. The lowest zero that is sharp, or has little loss, is the plasmon at 11.04 eV.", "Up to 8 eV, the mean ε₂ of the transitions between bands has a local peak of 62 at 1.9 eV. It is already over 1 at 0.3 eV, the lowest energy that is looked at, so no onset is given. A clear window, in which it stays under 1 just above the plasmon, is looked for only where the plasmon lies under 5 eV.", "Between 0.5 and 5 eV, a small sphere of it in water absorbs with its most prominent peak at 1.14 eV, where its cross-section for each volume is 8.3 μm² per μm³ and ε is −7.1 + 14i. By 5 eV that cross-section has risen further, to 157. The sphere's plasmon needs ε₁ near −3.5 and a small ε₂.", "The remaining notes are on the crystal's structure and ground state.", "The crystal lies 39 meV per atom above another structure of this formula, one built by analogy with a form of Li₂ZnSn, in space group F-43m."]}, "run_times": {"this_property": ["r²SCAN single point with independent-particle optics (4 atoms, 9×9×9 k-mesh, 44 bands, k·p interpolation between the k-points): 19 s on 4 vCPUs (AMD EPYC)."]}}